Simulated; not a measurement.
{"formula": "CoIrO4", "space_group": "Cmmm", "property": "orbital make-up of the electronic states", "method": {"name": "r²SCAN+U (U = 2.3 eV on Co), with Löwdin's projections of the states", "program": "our DFT code", "known_error": "In our tests on eleven compounds of Cr to Ni, VASP's U, which acts on other orbitals than our DFT code's, gave the d states 1 to 9 points more of the valence edge, in one made the lowest empty state another band's, and moved the d states' centre up by up to 0.4 eV and the anion's p down by up to 0.6 in the five where those were compared, while another choice of orbitals often changes a share by 10 to 60% of itself."}, "notes": ["Our DFT code projects the states on free atoms' orbitals, made orthogonal by Löwdin's method, and our own script averages over energy, so counts and shares are approximate.", "A shell's centre is the mean energy of the middle 80% of its filled states, over all its element's atoms, and its marks are the means around their 10% and 90% points. Its count includes its share of the bonds, so a formally empty shell has one too.", "What a shell has below the lowest energy that is counted, as in the 2s bands of N, O and F, is left out, so its count can be short.", "Energies are from the Fermi level, and states are counted down to −12 eV. A shell may have gaps between its marks, so its centre is a mean and needn't be a level. Weight in a distant band can pull a mark far out, and the centre too.", "The U lowers the filled states of the shell that it acts on and raises the empty ones, so these figures depend on its size.", "Densities of states are of both spins, and are converged to about 5%, except beside narrow peaks and in dips. Those at the Fermi level are averaged over about 0.1 eV, so beside a steep edge they take in its tail.", "The rest of the states lies in shells that aren't named, such as most elements' outer s, or in no orbital, as between the atoms. Most metals' empty p shells aren't projected on, so their neighbours' counts and shares take in part of that weight.", "These states are calculated without spin–orbit coupling, which would split Ir 5d.", "The remaining notes are on the crystal's structure and ground state.", "The magnetic orders were compared without spin–orbit coupling, which is strong on Ir, and can change which is lowest.", "r²SCAN+U can choose the wrong magnetic order, or give one to a crystal that really has none."], "caution": "The crystal's structure or ground state is in some doubt; see the notes after the results.", "structure": {"cell": {"a": 6.246, "b": 6.443, "c": 3.107}, "sites": [["Co", "2a", 0, 0, 0], ["Ir", "2c", 0.5, 0, 0.5], ["O", "4h", 0.2042, 0, 0.5], ["O", "4i", 0, 0.3091, 0]], "relaxed_in": "r²SCAN+U (U = 2.3 eV on Co)", "starting_structure": "a calculated one, made by putting other elements into a structure from the Materials Project or the Crystallography Open Database and relaxing it with the learned potential PET-OMat"}, "values": {"filled_shells": {"Co 3d": {"electrons_per_atom": 7.1, "centre_eV": -3.31, "lower_mark_eV": -6.4, "upper_mark_eV": -0.9}, "Ir 5d": {"electrons_per_atom": 6.2, "centre_eV": -4.67, "lower_mark_eV": -7.7, "upper_mark_eV": -0.9}, "O 2p": {"electrons_per_atom": 4.9, "centre_eV": -4.24, "lower_mark_eV": -7.4, "upper_mark_eV": -1.3}}, "states_at_the_fermi_level_per_eV_per_atom": 0.25, "mean_states_per_eV_per_atom_in_ranges_from_the_fermi_level": {"−1.5 to 0 eV": 0.6, "−0.3 to 0 eV": 0.28, "0 to 0.3 eV": 0.36, "0 to 1.5 eV": 0.33}, "shares_at_the_fermi_level_percent": {"O 2p": 49, "Ir 5d": 34, "Co 3d": 14, "the rest": 3}, "states_at_the_fermi_level_per_eV_per_atom_of_its_element": {"Co 3d": 0.22, "Ir 5d": 0.51, "O 2p": 0.19}}, "ground_state": {"method": "r²SCAN+U", "program": "our DFT code", "energy_above_hull_meV_per_atom": 15, "magnetic_order": "ferrimagnetic", "kind_of_order_is_decided_in_this_method": false}, "notes_on_the_results": {"notes": ["Within 1.5 eV of the Fermi level the density of states, per eV and atom and averaged over about 0.1 eV, is highest (0.98) at the lower end of that range. Within 1.5 eV of the Fermi level it is lowest (0.041) at the upper end of that range.", "The remaining notes are on the crystal's structure and ground state.", "The crystal lies 15 meV per atom above another structure of this formula, one from Alexandria in space group I4_1md.", "The magnetic order is undecided, since the states that were compared may fill their orbitals differently.", "The electrons with a U may settle in several states, and this is the lowest that a search found in this cell.", "The crystal comes out as a metal with its U, which suits insulators: a U favours moments, and an order of charges or orbitals that would open a gap can be missed."]}, "run_times": {"this_property": ["Our DFT code, r²SCAN+U single point with density of states (6 atoms, 704 k-points, 4,725-point k-mesh for the density of states, spin-polarised): 24 s on 16 vCPUs (AMD EPYC)."]}}